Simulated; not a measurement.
{"formula": "PdSb", "space_group": "P2_1/m", "property": "relaxed structure and formation energy", "method": {"name": "r²SCAN", "program": "dft", "known_error": "On compounds other than oxides and halides in our tests, it missed measured formation enthalpies by 0.06 eV per atom and volumes by 1.6% on average. Its competing phases and elements may have used any of our builds. Put on one zero, their energies agreed within 0.13 meV per atom in nine of ten, but about one magnetic run in fifty ended in another state."}, "notes": ["A learned potential took the relaxation's first steps, and DFT finished it. No distortion of lower symmetry was looked for, except any that an order of spins or orbitals brings, so the crystal may be unstable against one.", "The values with spin–orbit coupling rest on a further run, with no atom moved. All the others leave it out.", "The hull is built from a list of measured and predicted phases of these elements, in the same method. Most of those were relaxed by a learned potential and then loosely by DFT, which in a few left the potential's cell as it was.", "In our tests the cohesive energies of 22 transition metals missed by 0.4 eV per atom on average, and a compound carries its elements' errors in proportion.", "The states at the Fermi level are averaged over about 0.1 eV.", "The formation energy is relative to fcc Pd (ferromagnetic in r²SCAN, unlike the real metal; the moments lower that metal by about 10 meV per Pd atom) and rhombohedral Sb."], "caution": "Some of these results are doubtful; see the notes after them.", "structure": {"cell": {"a": 4.037, "b": 3.724, "c": 5.434, "beta": 103.31}, "sites": [["Pd", "2e", 0.168, 0.25, 0.1878], ["Sb", "2e", 0.3152, 0.25, 0.7089]], "relaxed_in": "r²SCAN", "before_relaxation": {"source": "a calculated one from the Alexandria database", "space_group": "P2_1/m", "cell": {"a": 3.996, "b": 3.799, "c": 5.49, "beta": 103.82}, "sites": [["Pd", "2e", 0.1594, 0.25, 0.187], ["Sb", "2e", 0.3206, 0.25, 0.7087]]}}, "values": {"formation_energy_eV_per_atom": -0.327, "energy_above_hull_meV_per_atom": 102, "cohesive_energy_eV_per_atom": 3.65, "band_gap_eV": 0.0, "states_at_fermi_level_per_eV_per_atom": 0.47, "unenhanced_sommerfeld_coefficient_mJ_per_K2_per_mol_of_atoms": 1.11, "density_g_per_cm3": 9.53, "volume_Å3_per_atom": 19.87, "magnetic_order": "none", "formation_energy_with_spin_orbit_eV_per_atom": -0.319, "band_gap_with_spin_orbit_eV": 0.0, "states_at_fermi_level_with_spin_orbit_per_eV_per_atom": 0.48, "dimensions_of_bonding": 3, "is_polar": false, "nearest_neighbours_Å": {"Pd–Sb": 2.76}, "neighbours": {"Pd": "6 Sb (3 at 2.76, 1 at 2.80 and 2 at 2.84 Å) and 2 Pd at 2.86 Å", "Sb": "6 Pd (3 at 2.76, 1 at 2.80 and 2 at 2.84 Å)"}, "shortest_distances_of_other_pairs_Å": {"Sb–Sb": 3.52}, "lowest_mixture_of_other_formulas": [{"formula": "Pd3Sb2", "space_group": "Ibam", "share_of_atoms": 0.625, "formation_energy_eV_per_atom": -0.428, "structure_is_by_analogy": true}, {"formula": "PdSb2", "space_group": "Pa-3", "share_of_atoms": 0.375, "formation_energy_eV_per_atom": -0.344, "structure_is_from": "the Materials Project"}], "energy_above_that_mixture_meV_per_atom": 70}, "measured": ["Measured on PdSb (B8_1, P63/mmc): band gap 0 eV (a metal, no gap).", "Measured on PdSb (sudburyite, P63/mmc): density 9.37 g/cm³.", "Measured on PdSb (sudburyite, P63/mmc): density 9.37 g/cm³ (directly measured).", "Measured on SbPd (P63/mmc): volume 20.10 Å³/atom (diffraction)."], "notes_on_the_results": {"notes": ["The crystal lies 102 meV per atom above another structure of this formula, a measured one (COD 1538673) in space group P6_3/mmc. That structure has a formation energy of −0.429 eV per atom and 20.6 Å³ per atom, and is listed with 4 atoms in its primitive cell. On its own mesh of k-points, that structure's gap is zero in r²SCAN.", "No lower state came from starting with parallel spins."]}, "run_times": {"relaxation_and_ground_state": ["The learned potential PET-MAD, first guess at the structure, which DFT may not use (4 atoms): 18 s on 4 vCPUs (AMD EPYC).", "r²SCAN single point, 4 runs (4 atoms): from 8 s (120 k-points, spin-polarised) to 22 s (420 k-points, spin-polarised, light settings) on 4 vCPUs, summing to 51 s.", "r²SCAN relaxation, 2 runs (4 atoms): 15 s (486 k-points, 6 steps) and 22 s (2,592 k-points, 7 steps) on 16 vCPUs (Intel Xeon).", "r²SCAN single point with band energies (4 atoms, 560 k-points, bands at 736 k-points): 8 s on 16 vCPUs (Intel Xeon).", "r²SCAN single point with density of states (4 atoms, 1,792 k-points): 14 s on 16 vCPUs (Intel Xeon).", "r²SCAN+SOC single point with density of states (4 atoms, 1,792 k-points): 64 s on 16 vCPUs (Intel Xeon).", "Together these used 37 vCPU-minutes."]}}